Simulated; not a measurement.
{"formula": "Sc3RuGaAl2Ge2", "space_group": "Amm2", "property": "Bader charges", "method": {"name": "r²SCAN, with Bader's analysis of the density", "program": "our DFT code", "known_error": "In our tests on over 100 crystals, our DFT code's and VASP's mean charges of an element differed by 0.01 e in the median, and by about 0.3 e at most, in perchlorates, where our DFT code's match a calculation with all the electrons."}, "notes": ["A Bader charge is not an oxidation state: in a salt it's usually smaller, and in an alloy it also counts how the atoms share the space.", "Our own script averages the atoms' charges, and gives any maximum of the density on a bond between two like atoms of a non-metal or metalloid to those atoms.", "Electrons between the atoms, as in an electride, count as an atom's unless the density has a maximum there."], "values": {"mean_charges_e": {"Sc": 1.54, "Ru": -3.15, "Ga": -0.2, "Al": 1.47, "Ge": -2.11}, "mean_basin_volumes_Å3": {"Sc": 11.5, "Ru": 30.4, "Ga": 17.3, "Al": 9.1, "Ge": 28.0}}, "structure": {"cell": {"a": 4.084, "b": 11.486, "c": 6.668}, "sites": [["Sc", "2a", 0, 0, 0], ["Sc", "4d", 0, 0.2089, 0.3713], ["Ru", "2a", 0, 0, 0.5858], ["Ga", "2b", 0.5, 0, 0.344], ["Al", "4e", 0.5, 0.1161, 0.6994], ["Ge", "4e", 0.5, 0.1681, 0.0801]], "relaxed_in": "r²SCAN", "starting_structure": "a calculated one from the Open Quantum Materials Database"}, "ground_state": {"method": "r²SCAN", "program": "our DFT code", "energy_above_hull_meV_per_atom": 14, "magnetic_order": "none"}, "run_times": {"this_property": ["Our DFT code, r²SCAN single point with Bader charges (9 atoms, 576 k-points): 49 s on 4 vCPUs (AMD EPYC)."]}}